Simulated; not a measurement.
{"formula": "HfTi2Ru3", "space_group": "P4/mmm", "property": "optical response and colour of a metal", "method": {"name": "r²SCAN", "program": "dft", "known_error": "In our tests on 21 metals, its reflectance near 633 nm missed the measured one by 4 percentage points in the median, but by 19 to 28 in copper, TiN and AuAl₂, and in an earlier test by 38 in VN."}, "notes": ["The spectrum is that of independent particles, without local fields or spin–orbit coupling. The free electrons' damping isn't calculated, but taken as 0.1 eV. The transitions between bands are smeared by 0.1 eV, and their lifetimes, which would smooth peaks and dips, are left out.", "A reflectance is a flat surface's at normal incidence, and the colour is that of its mirror reflection in daylight. They and ε are means over polarisations. The film is free-standing and has that mean ε, and the sunlight is AM1.5G. The sphere is far smaller than the wavelength, and a value for a range is a mean over photon energy.", "The lowest plasmon is taken as the first energy at which ε₁ rises through zero with an ε₂ under 2, or under 5 if that zero is sharp. The strongest peak of energy loss can lie far higher. Over 8 eV ε₁ often grazes zero, so the plasmon can be many eV wide, and another zero could have counted. Its energy hasn't been tested against measurement."], "structure": {"cell": {"a": 3.123, "c": 9.375}, "sites": [["Hf", "1a", 0, 0, 0], ["Ti", "2g", 0, 0, 0.3381], ["Ru", "1d", 0.5, 0.5, 0.5], ["Ru", "2h", 0.5, 0.5, 0.177]], "relaxed_in": "r²SCAN", "starting_structure": "a calculated one from the Alexandria database"}, "values": {"unscreened_plasma_energy_of_free_electrons_eV": 4.4, "polarisation_of_plasmon_and_onset": "none, as they are those of the mean ε", "lowest_plasmon_eV": 10.59, "interband_onset_eV": null, "reflectance_percent": {"450 nm": 60, "550 nm": 57, "633 nm": 58, "650 nm": 57}, "permittivity_at_633_nm": {"ε1": 21, "ε2": 34}, "interband_ε2": {"0.5 eV": 15, "0.75 eV": 22, "1 eV": 20, "1.25 eV": 18, "1.5 eV": 19, "2 eV": 35, "3 eV": 29, "5 eV": 15}, "colour_CIELAB": {"L*": 80, "a*": 2, "b*": -2, "C*": 3}, "sunlight_absorbed_by_an_opaque_piece_percent": 45, "daylight_through_a_10_nm_film_percent": 12, "width_of_hyperbolic_range_eV": 0.0, "absorption_of_a_small_sphere_in_water_um2_per_um3": {"400 to 700 nm": 6.9, "700 to 1350 nm": 3.3}, "mean_interband_ε2_from_800_to_2500_nm": 19}, "ground_state": {"method": "r²SCAN", "program": "dft", "energy_above_hull_meV_per_atom": 27, "magnetic_order": "none"}, "notes_on_the_results": {"notes": ["The mean ε₁ first rises through zero at 0.78 eV, but with an ε₂ of 25 that is too damped to count as a plasmon. The lowest zero that is sharp, or has little loss, is the plasmon at 10.59 eV.", "Up to 8 eV, the mean ε₂ of the transitions between bands has local peaks of 35 at 2.0 eV and 35 at 2.8 eV. It is already over 1 at 0.3 eV, the lowest energy that is looked at, so no onset is given. A clear window, in which it stays under 1 just above the plasmon, is looked for only where the plasmon lies under 5 eV.", "Between 0.5 and 5 eV, a small sphere of it in water absorbs with its most prominent peak at 0.87 eV, where its cross-section for each volume is 3.6 μm² per μm³ and ε is 4.8 + 22i for the polarisation that absorbs most. By 5 eV that cross-section has risen further, to 34. The sphere's plasmon needs ε₁ near −3.5 and a small ε₂.", "From 3.32 eV to 3.86 eV, ε₁ is negative for one polarisation and positive for another, and that is the widest of several such stretches. But to count as hyperbolic it has to be larger in size than ε₂ in both, and no such range is 0.05 eV wide. Within that stretch it comes nearest at 3.71 eV, where ε is −1.8 + 24i across c and 1.6 + 22i along c."]}, "run_times": {"this_property": ["r²SCAN single point with independent-particle optics (6 atoms, 600 k-points, 300-point k-mesh for the optics, 110 bands, k·p interpolation between the k-points): 76 s on 4 vCPUs (AMD EPYC)."]}}